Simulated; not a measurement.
{"material": "amorphous Ti₇₁Nb₁₉Zn₁₀ oxide", "family": "optical oxide films and glasses", "design": {"base": "Ti", "second": "Zn", "second_percent": 10, "third": "Nb", "third_percent": 19, "fourth": null, "fourth_percent": 0}, "nominal_atomic_percent": {"Nb": 6.34, "O": 66.61, "Ti": 23.71, "Zn": 3.34}, "method": "One cell of this glass, which learned potentials quenched from the melt and DFT then relaxed. One cell's values scatter about the glass's. Springs kept the hot anions from pairing. So fast a quench leaves more disorder than a real glass has, and the composition may really crystallise or unmix. VASP then calculated the cells in r²SCAN+rVV10 at one k-point, without spin. A cell counts as relaxed if no force is over 0.15 eV/Å. A learned potential proposes how the ions follow a strain or a field, and directions in which it slides are pinned. That can leave one cell's modulus a fifth too high. The moduli are Voigt's averages, an upper bound. Neighbours are counted within 1.32 times the cation's usual distance to its three nearest anions, and their means are over the cations. The mean bond length averages each kind of bond's median. The formation energy is from the elements' crystals and molecules, whose runs had their own cutoff and k-meshes, with no correction. The electrons' responses are plain r²SCAN's. The spectrum is of independent electrons on a finer mesh, with the empty bands raised by HSE06's shift. Tauc's line is fitted where α is 30,000 to 200,000 per cm, and no gap is given where it ends well below the cells' lowest transitions. The index is at 633 nm, from ε∞ in a finite field, with that spectrum's dispersion.", "check_against_measurements": {"summary": "Against measurements on dense films and bulk glasses of oxides and oxynitrides, this method's mean error, and its root-mean-square error in a change, were: density 1% low and 5% (45 cases); Young's modulus 18% low and 21% (29 cases); index 1% high and 3% (34 cases); dielectric constant κ 3% low and 37% (76 cases); Tauc gap 13% low and 23% (31 cases, and 1 with no value). Over amorphous materials of all sorts, they were 1% high and 2% for 50 bond lengths, and 1% high and 13% for 53 coordination numbers. No formation energy or thermal conductivity was compared.", "properties": {"density": {"bar": "met", "least_change_taken_as_resolved": "12%"}, "Young's modulus": {"bar": "missed, with an error in a change of 21% (23% among films), against a bar of 11% and 64% for predicting no change", "least_change_taken_as_resolved": "26%"}, "refractive index": {"bar": "missed, with an error in a change of 4.1% among films, against a bar of 3.5% and 19% for predicting no change", "least_change_taken_as_resolved": "7%"}, "dielectric constant κ": {"bar": "missed, with an error in a change of 37% (45% among films), against a bar of 15% and 90% for predicting no change", "least_change_taken_as_resolved": "57%"}, "Tauc gap": {"bar": "missed, with an error in a change of 23%, against a bar of 9% and 39% for predicting no change", "least_change_taken_as_resolved": "26%"}, "mean bond length": {"bar": "missed, with an error in a change of 2.7% among films, against a bar of 2% and 22% for predicting no change", "least_change_taken_as_resolved": "4%"}, "mean coordination number": {"bar": "missed, with an error in a change of 13% (15% among films), against a bar of 10% and 69% for predicting no change", "least_change_taken_as_resolved": "17%"}}}, "atoms_in_the_cell": {"Nb": 6, "O": 64, "Ti": 23, "Zn": 3}, "density_g_per_cm3": 4.109, "youngs_modulus_gpa": 97.717, "mean_coordination": 5.375, "mean_bond_length_angstrom": 1.936, "formation_energy_ev_per_atom": -3.08, "static_dielectric_constant": 25.562, "refractive_index": 2.311, "tauc_gap_ev": 4.055, "bulk_modulus_gpa": 85.703, "shear_modulus_gpa": 37.298, "electronic_dielectric_constant": 5.037, "hse06_gap_between_levels_at_gamma_ev": 4.083, "failures": [], "structure_from_the_learned_potential": {"cubic_cell_side_angstrom": 10.542, "positions_angstrom": {"Nb": [[1.015, 2.652, 0.088], [3.339, 9.725, 4.381], [2.017, 7.144, 5.818], [3.095, 2.402, 3.52], [9.999, 9.024, 2.342], [0.142, 7.931, 8.768]], "O": [[3.803, 10.161, 6.293], [6.086, 8.19, 1.902], [1.879, 7.413, 9.619], [8.74, 7.925, 7.908], [6.105, 6.655, 7.291], [7.284, 6.807, 10.385], [5.283, 4.118, 7.151], [6.477, 4.31, 4.597], [1.08, 9.046, 1.36], [5.493, 0.995, 0.925], [4.278, 0.784, 3.417], [0.331, 4.323, 6.366], [1.363, 6.263, 4.309], [7.333, 2.706, 9.807], [0.627, 7.117, 7.106], [9.989, 6.75, 9.991], [10.483, 2.294, 1.606], [4.533, 2.749, 9.959], [7.331, 2.83, 2.23], [10.133, 10.497, 6.08], [4.922, 3.011, 2.603], [9.604, 7.0, 2.172], [3.447, 9.613, 10.213], [4.831, 6.003, 2.799], [1.026, 1.79, 6.586], [3.868, 0.779, 8.608], [2.735, 4.251, 2.844], [7.204, 0.006, 2.719], [5.765, 1.721, 7.208], [6.926, 9.891, 9.545], [8.277, 4.999, 8.448], [2.257, 6.604, 1.567], [9.425, 2.423, 4.342], [3.484, 7.687, 7.299], [3.869, 5.398, 8.94], [5.824, 4.651, 0.78], [8.866, 9.387, 1.049], [9.241, 8.231, 4.139], [6.865, 7.182, 4.471], [10.183, 3.287, 9.398], [2.055, 0.644, 4.041], [1.878, 4.325, 10.534], [9.396, 4.767, 3.641], [2.969, 5.35, 6.186], [3.517, 8.953, 2.528], [3.696, 7.415, 4.509], [1.738, 8.888, 5.087], [1.207, 1.276, 9.392], [1.579, 9.603, 7.892], [9.185, 4.424, 1.034], [7.383, 5.835, 2.327], [5.332, 9.395, 4.5], [7.36, 9.831, 6.696], [10.16, 0.038, 3.398], [2.626, 1.732, 1.083], [6.481, 1.611, 4.813], [3.725, 2.86, 5.178], [8.652, 5.86, 5.731], [1.348, 2.872, 4.377], [9.026, 1.193, 8.19], [10.003, 9.654, 9.052], [4.228, 7.098, 0.248], [2.754, 3.147, 7.739], [8.152, 3.235, 6.612]], "Ti": [[8.62, 3.137, 8.595], [9.416, 4.081, 5.418], [9.17, 3.265, 2.472], [8.148, 9.901, 8.36], [8.802, 6.141, 0.75], [7.871, 6.376, 7.398], [0.267, 1.14, 4.75], [2.743, 5.939, 10.266], [3.311, 9.536, 8.019], [4.426, 5.894, 7.343], [3.869, 0.921, 0.002], [4.412, 2.625, 8.126], [6.398, 3.047, 6.005], [8.487, 6.534, 3.836], [6.013, 4.504, 2.892], [0.278, 0.656, 7.817], [5.451, 7.811, 3.634], [2.835, 5.967, 3.155], [6.08, 2.88, 0.503], [6.124, 1.273, 3.046], [5.874, 6.61, 0.91], [2.003, 3.494, 6.125], [2.767, 8.465, 0.988]], "Zn": [[5.759, 0.097, 6.065], [8.669, 9.42, 5.429], [6.918, 9.757, 0.932]]}}, "structure_relaxed_by_dft": {"cubic_cell_side_angstrom": 10.517, "positions_angstrom": {"Nb": [[0.978, 2.664, 0.1], [3.333, 9.699, 4.384], [1.995, 7.121, 5.807], [3.026, 2.361, 3.399], [9.939, 8.988, 2.325], [0.17, 7.934, 8.761]], "O": [[3.8, 10.142, 6.291], [6.081, 8.164, 1.909], [1.907, 7.426, 9.616], [8.74, 7.92, 7.912], [6.109, 6.661, 7.279], [7.288, 6.812, 10.347], [5.276, 4.112, 7.125], [6.51, 4.297, 4.567], [1.057, 9.027, 1.377], [5.439, 0.966, 0.905], [4.266, 0.781, 3.44], [0.381, 4.317, 6.277], [1.337, 6.273, 4.283], [7.273, 2.684, 9.777], [0.625, 7.078, 7.121], [10.0, 6.728, 9.972], [10.438, 2.236, 1.62], [4.464, 2.762, 9.965], [7.306, 2.801, 2.2], [10.135, 10.463, 6.109], [4.919, 2.992, 2.543], [9.562, 6.978, 2.154], [3.418, 9.6, 10.196], [4.795, 5.984, 2.82], [1.08, 1.774, 6.529], [3.881, 0.774, 8.597], [2.714, 4.249, 2.802], [7.189, 0.004, 2.709], [5.761, 1.725, 7.189], [6.893, 9.865, 9.507], [8.258, 4.991, 8.47], [2.209, 6.589, 1.558], [9.393, 2.417, 4.35], [3.476, 7.665, 7.295], [3.877, 5.394, 8.917], [5.805, 4.652, 0.765], [8.83, 9.37, 1.018], [9.222, 8.185, 4.134], [6.84, 7.149, 4.476], [10.158, 3.276, 9.39], [2.02, 0.608, 3.976], [1.911, 4.294, 0.015], [9.35, 4.754, 3.631], [3.0, 5.356, 6.126], [3.506, 8.92, 2.529], [3.684, 7.425, 4.524], [1.734, 8.881, 5.121], [1.292, 1.289, 9.408], [1.584, 9.591, 7.886], [9.178, 4.386, 1.039], [7.346, 5.808, 2.299], [5.337, 9.38, 4.488], [7.37, 9.814, 6.672], [10.053, 0.003, 3.442], [2.63, 1.752, 1.203], [6.492, 1.604, 4.811], [3.688, 2.865, 5.086], [8.646, 5.856, 5.743], [1.321, 2.84, 4.277], [9.04, 1.21, 8.18], [9.996, 9.661, 9.048], [4.209, 7.084, 0.281], [2.774, 3.153, 7.687], [8.132, 3.24, 6.62]], "Ti": [[8.571, 3.127, 8.586], [9.398, 4.074, 5.407], [9.134, 3.224, 2.479], [8.142, 9.88, 8.342], [8.799, 6.105, 0.723], [7.872, 6.371, 7.4], [0.265, 1.115, 4.729], [2.747, 5.914, 10.242], [3.323, 9.513, 8.023], [4.424, 5.91, 7.317], [3.811, 0.928, 0.021], [4.409, 2.617, 8.121], [6.382, 3.061, 5.994], [8.453, 6.508, 3.839], [5.973, 4.508, 2.88], [0.315, 0.666, 7.799], [5.431, 7.79, 3.636], [2.805, 5.958, 3.134], [6.018, 2.872, 0.511], [6.117, 1.277, 3.061], [5.884, 6.599, 0.897], [2.053, 3.454, 6.049], [2.744, 8.438, 0.989]], "Zn": [[5.759, 0.094, 6.061], [8.674, 9.435, 5.382], [6.877, 9.752, 0.923]]}}, "run_times": ["melt and quench on the learned potential PET-MAD-S 1.6 (with VASP's single points, to correct its pressure), 6 runs (96 to 99 atoms): 5,757 to 5,937 s each on 4 vCPUs (AMD EPYC, Intel Xeon).", "r²SCAN+rVV10 relaxation in VASP, 6 runs (96 to 99 atoms): 673 to 10,641 s each on 16 vCPUs (AMD EPYC, Intel Xeon).", "r²SCAN response to a field in VASP, 4 runs (96 to 99 atoms): 1,346 to 3,009 s each on 16 vCPUs (AMD EPYC).", "r²SCAN+rVV10 force constants in VASP, 4 runs (96 to 99 atoms): 1,057 to 1,667 s each on 16 vCPUs (AMD EPYC, Intel Xeon).", "r²SCAN+rVV10 elastic constants in VASP, 6 runs (96 to 99 atoms): 2,626 to 6,649 s each on 16 vCPUs (AMD EPYC, Intel Xeon).", "HSE06 levels in VASP, 4 runs (96 to 99 atoms): 331 to 391 s each on 16 vCPUs (AMD EPYC, Intel Xeon).", "r²SCAN optical spectrum in VASP, 4 runs (96 to 99 atoms): 653 to 876 s each on 16 vCPUs (AMD EPYC)."]}